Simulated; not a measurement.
{"formula": "InVF4", "space_group": "C2/c", "property": "shifts of the vibrations at Γ with pressure", "method": {"name": "harmonic modes at Γ, from force constants by displacements in r²SCAN+U, in cells with 2% less and more volume, with the shape and atoms relaxed, in the same magnetic order", "program": "The DFT code, with our own scripts for the modes and their slopes", "known_error": "We haven't tested a magnet's slopes against measurement, but in 14 insulators without moments, half of 62 measured slopes, all under 10 cm⁻¹ per GPa, were met within 0.4."}, "notes": ["A Grüneisen parameter is −d ln ν/d ln V, and a slope is that times the frequency over the bulk modulus, both at zero pressure and 0 K.", "Under 50 cm⁻¹ neither a Grüneisen parameter nor a slope counts as a value, since a small error in the forces can change them much.", "In our tests, two codes' Grüneisen parameters differed by up to 0.15 for lines above 170 cm⁻¹, and mostly by up to 0.4 for those from 90 to 150, and none under 90 was compared. For a line near 90 cm⁻¹ that pressure softens fast, they were −5.9 and −4.4.", "Polar modes are taken at their transverse frequencies.", "The cell's angles change too, so the axes' changes needn't add up to the volume's.", "The remaining notes are on the crystal's structure and ground state.", "In our tests on five chlorides and bromides, the gap in r²SCAN with a U was up to 1.5 eV too narrow. We have tested no fluoride, whose gap may be several eV too narrow.", "r²SCAN+U can choose the wrong magnetic order, or give one to a crystal that really has none."], "values": {"highest_mode_slope_cm-1_per_GPa": 2.0, "highest_mode_gruneisen_parameter": 0.12, "least_gruneisen_parameter_of_modes_from_50_cm-1": -0.07, "modes": [{"frequency_cm-1": 28, "symmetry": "Bu", "allowed_in": "infrared", "gruneisen_parameter": null, "slope_cm-1_per_GPa": null, "kinetic_energy_and_motion": "In 52%, F 31%, V 17%"}, {"frequency_cm-1": 42, "symmetry": "Bg", "allowed_in": "Raman", "gruneisen_parameter": null, "slope_cm-1_per_GPa": null, "kinetic_energy_and_motion": "In 99%"}, {"frequency_cm-1": 72, "symmetry": "Au", "allowed_in": "infrared", "gruneisen_parameter": 1.1, "slope_cm-1_per_GPa": 2.2, "kinetic_energy_and_motion": "In 51%, F 29%, V 20%"}, {"frequency_cm-1": 73, "symmetry": "Bg", "allowed_in": "Raman", "gruneisen_parameter": 1.9, "slope_cm-1_per_GPa": 3.9, "kinetic_energy_and_motion": "In 98%"}, {"frequency_cm-1": 80, "symmetry": "Ag", "allowed_in": "Raman", "gruneisen_parameter": 3.1, "slope_cm-1_per_GPa": 7.3, "kinetic_energy_and_motion": "F 57%, In 43%"}, {"frequency_cm-1": 88, "symmetry": "Bu", "allowed_in": "infrared", "gruneisen_parameter": 2.5, "slope_cm-1_per_GPa": 6.5, "kinetic_energy_and_motion": "In 50%, F 42%"}, {"frequency_cm-1": 100, "symmetry": "Ag", "allowed_in": "Raman", "gruneisen_parameter": 3.7, "slope_cm-1_per_GPa": 10.9, "kinetic_energy_and_motion": "In 50%, F 50%"}, {"frequency_cm-1": 138, "symmetry": "Bg", "allowed_in": "Raman", "gruneisen_parameter": 1.4, "slope_cm-1_per_GPa": 5.6, "kinetic_energy_and_motion": "F 98%"}, {"frequency_cm-1": 142, "symmetry": "Ag", "allowed_in": "Raman", "gruneisen_parameter": 1.1, "slope_cm-1_per_GPa": 4.5, "kinetic_energy_and_motion": "F 94%"}, {"frequency_cm-1": 157, "symmetry": "Bu", "allowed_in": "infrared", "gruneisen_parameter": 0.0, "slope_cm-1_per_GPa": -0.1, "kinetic_energy_and_motion": "F 83%, V 16%"}, {"frequency_cm-1": 161, "symmetry": "Au", "allowed_in": "infrared", "gruneisen_parameter": 0.7, "slope_cm-1_per_GPa": 3.1, "kinetic_energy_and_motion": "F 76%, V 24%"}, {"frequency_cm-1": 163, "symmetry": "Bg", "allowed_in": "Raman", "gruneisen_parameter": 0.8, "slope_cm-1_per_GPa": 3.6, "kinetic_energy_and_motion": "F 100%"}, {"frequency_cm-1": 181, "symmetry": "Ag", "allowed_in": "Raman", "gruneisen_parameter": 1.63, "slope_cm-1_per_GPa": 8.6, "kinetic_energy_and_motion": "F 99%"}, {"frequency_cm-1": 185, "symmetry": "Au", "allowed_in": "infrared", "gruneisen_parameter": 0.58, "slope_cm-1_per_GPa": 3.1, "kinetic_energy_and_motion": "F 75%, V 25%"}, {"frequency_cm-1": 186, "symmetry": "Bu", "allowed_in": "infrared", "gruneisen_parameter": 0.3, "slope_cm-1_per_GPa": 1.6, "kinetic_energy_and_motion": "F 93%"}, {"frequency_cm-1": 200, "symmetry": "Au", "allowed_in": "infrared", "gruneisen_parameter": -0.03, "slope_cm-1_per_GPa": -0.2, "kinetic_energy_and_motion": "F 87%"}, {"frequency_cm-1": 235, "symmetry": "Bg", "allowed_in": "Raman", "gruneisen_parameter": 0.57, "slope_cm-1_per_GPa": 3.9, "kinetic_energy_and_motion": "F 100%"}, {"frequency_cm-1": 238, "symmetry": "Au", "allowed_in": "infrared", "gruneisen_parameter": -0.07, "slope_cm-1_per_GPa": -0.5, "kinetic_energy_and_motion": "F 76%, V 24%"}, {"frequency_cm-1": 256, "symmetry": "Bu", "allowed_in": "infrared", "gruneisen_parameter": 0.14, "slope_cm-1_per_GPa": 1.1, "kinetic_energy_and_motion": "F 73%, V 26%"}, {"frequency_cm-1": 258, "symmetry": "Au", "allowed_in": "infrared", "gruneisen_parameter": 0.71, "slope_cm-1_per_GPa": 5.4, "kinetic_energy_and_motion": "F 80%, V 20%"}, {"frequency_cm-1": 272, "symmetry": "Ag", "allowed_in": "Raman", "gruneisen_parameter": 0.59, "slope_cm-1_per_GPa": 4.7, "kinetic_energy_and_motion": "F 100%"}, {"frequency_cm-1": 276, "symmetry": "Bu", "allowed_in": "infrared", "gruneisen_parameter": 0.21, "slope_cm-1_per_GPa": 1.7, "kinetic_energy_and_motion": "F 71%, V 28%"}, {"frequency_cm-1": 287, "symmetry": "Bg", "allowed_in": "Raman", "gruneisen_parameter": 1.0, "slope_cm-1_per_GPa": 8.4, "kinetic_energy_and_motion": "F 100%"}, {"frequency_cm-1": 401, "symmetry": "Bu", "allowed_in": "infrared", "gruneisen_parameter": 0.5, "slope_cm-1_per_GPa": 5.9, "kinetic_energy_and_motion": "V 75%, F 25%; stretches V–F"}, {"frequency_cm-1": 406, "symmetry": "Au", "allowed_in": "infrared", "gruneisen_parameter": 0.55, "slope_cm-1_per_GPa": 6.6, "kinetic_energy_and_motion": "V 83%, F 17%; stretches V–F"}, {"frequency_cm-1": 413, "symmetry": "Bg", "allowed_in": "Raman", "gruneisen_parameter": 0.49, "slope_cm-1_per_GPa": 5.9, "kinetic_energy_and_motion": "F 100%; stretches V–F"}, {"frequency_cm-1": 470, "symmetry": "Ag", "allowed_in": "Raman", "gruneisen_parameter": 0.4, "slope_cm-1_per_GPa": 5.6, "kinetic_energy_and_motion": "F 100%; stretches V–F"}, {"frequency_cm-1": 484, "symmetry": "Au", "allowed_in": "infrared", "gruneisen_parameter": 0.56, "slope_cm-1_per_GPa": 7.9, "kinetic_energy_and_motion": "F 74%, V 26%; stretches V–F"}, {"frequency_cm-1": 486, "symmetry": "Bu", "allowed_in": "infrared", "gruneisen_parameter": 0.53, "slope_cm-1_per_GPa": 7.5, "kinetic_energy_and_motion": "F 67%, V 33%; stretches V–F"}, {"frequency_cm-1": 489, "symmetry": "Bu", "allowed_in": "infrared", "gruneisen_parameter": 0.5, "slope_cm-1_per_GPa": 7.2, "kinetic_energy_and_motion": "F 52%, V 47%; stretches V–F"}, {"frequency_cm-1": 493, "symmetry": "Au", "allowed_in": "infrared", "gruneisen_parameter": 0.47, "slope_cm-1_per_GPa": 6.7, "kinetic_energy_and_motion": "F 54%, V 46%; stretches V–F"}, {"frequency_cm-1": 504, "symmetry": "Ag", "allowed_in": "Raman", "gruneisen_parameter": 0.35, "slope_cm-1_per_GPa": 5.2, "kinetic_energy_and_motion": "F 100%; stretches V–F"}, {"frequency_cm-1": 587, "symmetry": "Bg", "allowed_in": "Raman", "gruneisen_parameter": 0.12, "slope_cm-1_per_GPa": 2.0, "kinetic_energy_and_motion": "F 100%; stretches V–F"}], "bulk_modulus_GPa": 34, "percent_change_of_axes_for_1_percent_of_volume": {"a": 0.25, "b": 0.32, "c": 0.36}}, "structure": {"cell": {"a": 13.287, "b": 5.118, "c": 5.466, "beta": 107.52}, "sites": [["In", "4e", 0, 0.2329, 0.25], ["V", "4c", 0.25, 0.25, 0], ["F", "8f", 0.1106, 0.3847, 0.9284], ["F", "8f", 0.2089, 0.0555, 0.6817]], "relaxed_in": "r²SCAN+U (U = 1 eV on V)", "starting_structure": "a calculated one from the Alexandria database"}, "ground_state": {"method": "r²SCAN+U", "program": "dft", "energy_above_hull_meV_per_atom": 0, "magnetic_order": "antiferromagnetic"}, "notes_on_the_results": {"notes": ["A separate calculation of its harmonic spectrum, by frozen waves, found no imaginary mode at its own wavevectors."]}, "run_times": {"this_property": ["r²SCAN+U relaxation in a fixed cell, 7 runs (12 atoms, 243 k-points, spin-polarised): from 34 s (1 step) to 98 s (6 steps) on 16 vCPUs (AMD EPYC), summing to 8.0 min.", "r²SCAN+U finite-difference Γ-point phonons with their ground state, 4 runs (12 atoms, spin-polarised): from 12 min (120 k-points) to 57 min (512 k-points) on 16 vCPUs (Intel Xeon), summing to 2.8 h.", "Together these used 46 vCPU-hours."]}}